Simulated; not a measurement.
{"formula": "C8H9BO5", "space_group": "P-1", "property": "electric field gradients and quadrupole couplings", "method": {"name": "r²SCAN+rVV10", "program": "dft", "known_error": "In our tests on 74 crystals, 83 quadrupole couplings of various elements lay typically 10% from the measured ones, and within 25% four times in five, though small ones can be far off."}, "notes": ["The gradients are for atoms at rest. Vzz is the tensor's principal value of largest size. A coupling is the size of eQVzz/h, for the isotope's tabulated quadrupole moment Q (Stone, IAEA, INDC(NDS)-0833, 2021). A site's number counts its element's sites in the structure's order.", "Our tests had no ²H. Where water or a CH₃, NH₃ or NH₄ group turns, a measured coupling is an average, and can be far smaller.", "The remaining notes are on the crystal's structure and ground state.", "In a crystal of molecules, the gap in r²SCAN+rVV10 was typically 35 to 45% narrower than by G₀W₀ in our tests."], "caution": "Some of these results are doubtful; see the notes after them.", "values": {"sites": {"C1": {"Vzz_1e21_V_per_m2": 3.05, "asymmetry": 0.55}, "C2": {"Vzz_1e21_V_per_m2": -1.49, "asymmetry": 0.99}, "C3": {"Vzz_1e21_V_per_m2": -3.49, "asymmetry": 0.25}, "C4": {"Vzz_1e21_V_per_m2": 3.5, "asymmetry": 0.2}, "C5": {"Vzz_1e21_V_per_m2": 4.76, "asymmetry": 0.08}, "C6": {"Vzz_1e21_V_per_m2": 4.01, "asymmetry": 0.08}, "C7": {"Vzz_1e21_V_per_m2": 3.65, "asymmetry": 0.77}, "C8": {"Vzz_1e21_V_per_m2": 2.7, "asymmetry": 0.2}, "H1": {"Vzz_1e21_V_per_m2": 2.68, "asymmetry": 0.1, "isotope": "2H", "quadrupole_coupling_size_MHz": 0.185, "highest_NQR_line_MHz": 0.143}, "H2": {"Vzz_1e21_V_per_m2": 2.88, "asymmetry": 0.04, "isotope": "2H", "quadrupole_coupling_size_MHz": 0.199, "highest_NQR_line_MHz": 0.151}, "H3": {"Vzz_1e21_V_per_m2": 2.69, "asymmetry": 0.1, "isotope": "2H", "quadrupole_coupling_size_MHz": 0.186, "highest_NQR_line_MHz": 0.144}, "H4": {"Vzz_1e21_V_per_m2": 3.39, "asymmetry": 0.08, "isotope": "2H", "quadrupole_coupling_size_MHz": 0.234, "highest_NQR_line_MHz": 0.18}, "H5": {"Vzz_1e21_V_per_m2": 3.75, "asymmetry": 0.1, "isotope": "2H", "quadrupole_coupling_size_MHz": 0.259, "highest_NQR_line_MHz": 0.201}, "H6": {"Vzz_1e21_V_per_m2": 2.77, "asymmetry": 0.1, "isotope": "2H", "quadrupole_coupling_size_MHz": 0.191, "highest_NQR_line_MHz": 0.148}, "H7": {"Vzz_1e21_V_per_m2": 2.78, "asymmetry": 0.04, "isotope": "2H", "quadrupole_coupling_size_MHz": 0.192, "highest_NQR_line_MHz": 0.146}, "H8": {"Vzz_1e21_V_per_m2": 2.95, "asymmetry": 0.06, "isotope": "2H", "quadrupole_coupling_size_MHz": 0.204, "highest_NQR_line_MHz": 0.156}, "H9": {"Vzz_1e21_V_per_m2": 2.18, "asymmetry": 0.17, "isotope": "2H", "quadrupole_coupling_size_MHz": 0.151, "highest_NQR_line_MHz": 0.12}, "B": {"Vzz_1e21_V_per_m2": 3.0, "asymmetry": 0.37, "Vzz_axis": "at 90° to its shortest bond (to O)", "isotope": "11B", "quadrupole_coupling_size_MHz": 2.95, "highest_NQR_line_MHz": 1.51}, "O1": {"Vzz_1e21_V_per_m2": 10.1, "asymmetry": 0.49, "isotope": "17O", "quadrupole_coupling_size_MHz": 6.22, "highest_NQR_line_MHz": 1.79}, "O2": {"Vzz_1e21_V_per_m2": -12.6, "asymmetry": 0.51, "isotope": "17O", "quadrupole_coupling_size_MHz": 7.8, "highest_NQR_line_MHz": 2.24}, "O3": {"Vzz_1e21_V_per_m2": 10.3, "asymmetry": 0.13, "isotope": "17O", "quadrupole_coupling_size_MHz": 6.4, "highest_NQR_line_MHz": 1.91}, "O4": {"Vzz_1e21_V_per_m2": -20.2, "asymmetry": 0.81, "isotope": "17O", "quadrupole_coupling_size_MHz": 12.5, "highest_NQR_line_MHz": 3.41}, "O5": {"Vzz_1e21_V_per_m2": 12.5, "asymmetry": 0.09, "isotope": "17O", "quadrupole_coupling_size_MHz": 7.77, "highest_NQR_line_MHz": 2.33}}}, "structure": {"cell": {"a": 4.736, "b": 7.699, "c": 11.956, "alpha": 78.89, "beta": 77.89, "gamma": 76.73}, "sites": [["C", "2i", 0.0698, 0.1325, 0.3411], ["C", "2i", 0.0916, 0.9967, 0.8007], ["C", "2i", 0.1045, 0.8514, 0.743], ["C", "2i", 0.0991, 0.84, 0.2287], ["C", "2i", 0.1652, 0.5731, 0.8655], ["C", "2i", 0.2582, 0.9672, 0.3669], ["C", "2i", 0.268, 0.9937, 0.8897], ["C", "2i", 0.2725, 0.8216, 0.3116], ["H", "2i", 0.0429, 0.4503, 0.1489], ["H", "2i", 0.1056, 0.7284, 0.1847], ["H", "2i", 0.1271, 0.6344, 0.9437], ["H", "2i", 0.2421, 0.3822, 0.5118], ["H", "2i", 0.3149, 0.5836, 0.6325], ["H", "2i", 0.323, 0.4459, 0.8734], ["H", "2i", 0.3955, 0.9521, 0.4315], ["H", "2i", 0.4198, 0.6948, 0.3332], ["H", "2i", 0.4272, 0.1364, 0.0271], ["B", "2i", 0.0591, 0.2913, 0.4078], ["O", "2i", 0.1735, 0.5635, 0.5902], ["O", "2i", 0.2334, 0.1275, 0.9382], ["O", "2i", 0.2797, 0.2844, 0.4655], ["O", "2i", 0.2902, 0.6883, 0.7674], ["O", "2i", 0.4599, 0.846, 0.9139]], "relaxed_in": "r²SCAN+rVV10", "starting_structure": "a measured one from the Crystallography Open Database"}, "ground_state": {"method": "r²SCAN+rVV10", "program": "dft", "energy_above_hull_meV_per_atom": 217, "magnetic_order": "none"}, "notes_on_the_results": {"notes": ["By Löwdin's projections, B's p orbital along the axis of Vzz holds 0.49 electrons, and the two across it 0.65 each on average. These counts move charge from anions to cations, so they compare only between sites with like neighbours, and to about 0.03 electron. In our tests an imbalance of under 0.2 electron followed the gradient poorly.", "Where the asymmetry is near 1, Vzz's sign and axis say little."]}, "run_times": {"this_property": ["r²SCAN+rVV10 single point with electric field gradients (46 atoms, 112 k-points): 17 s on 16 vCPUs (AMD EPYC).", "r²SCAN+rVV10 single point (46 atoms, 112 k-points): 32 s on 16 vCPUs (AMD EPYC).", "Together these used 13 vCPU-minutes."]}}